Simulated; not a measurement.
{"material": "amorphous SiO₂/largely crystalline HfO₂ with an oxide layer of 50% Mg and 50% Sr, at 10.9×10¹⁴ cations/cm²", "family": "thinner and thicker dipole layers between amorphous silica and largely crystalline hafnia", "design": {"dopant": "Mg", "codopant": "Sr", "share": 50, "cations": 12}, "added_cations_1e14_per_cm2": {"Mg": 5.44, "Sr": 5.44}, "method": "Learned potentials made this structure. NEP89 quenched the two films, and PET-MAD relaxed them, and then, with every mass set to 25 u, melted the middle of the stack at 5000 K, held it at 3200 K for 4.5 ps, cooled it to 1400 K in 9 ps and then to 100 K, and relaxed it. r²SCAN at 500 eV (PAW, Γ point, dipole correction) then relaxed it for up to 12 steps, towards 0.12 eV/Å. Atoms tagged 0 stayed where the potentials put them, and those tagged 2 moved as one body. The undoped stacks' and crystalline oxides' values were calculated beforehand in the DFT code, with the same PAW files. A threshold shift is the vacuum step of a blank, which is the same stack with a layer of HfO₂, less this stack's. The blank's layer has as many cations as this one. What HSE06 adds to the blank is taken from a blank with eight. No cell was tested for whether bonds still join the silica to the hafnia.", "check_against_measurements": "At this dose the method failed its check. With La, Al and Y, mean shifts from the blank were 0.37 V off, where predicting no shift gives 0.29, though the three came out in the measured order. From the stack with no layer, which wasn't the check's zero, they were 0.20 V off. The measured values were interpolated or scaled from other doses, and the other elements and quantities are unchecked at this one. Measured with Mg alone, in other stacks: −0.2 V (Ritzenthaler et al., ICICDT 2015) and −0.5 V (Sato et al., VLSI Symposium 2008), both at unknown doses. Measured with Sr alone, in other stacks: the most negative of five caps of unknown dose (Kirsch et al., Applied Physics Letters, 2008), whose shifts were 0.25 to 0.6 V in size (Sivasubramani et al., VLSI Symposium 2007).", "limits": "There is no silicon channel, gate metal or fixed charge, and the layer was put at the interface by hand. The potentials have no explicit long-range electrostatics. PET-MAD's energies favour large dipoles more than r²SCAN's do, so it probably exaggerates differences between layers. The slab's free faces can set its gap. The melt's height is fixed by an assumed volume for each oxide, which the added thickness mostly repeats.", "note": "This is one small glass. Its step scatters from glass to glass by 0.6 to 1.2 V, depending on the layer, so only the mean of many is a prediction. A state's shares are as the DFT code divides it among the atoms, and another division would give other shares.", "zero_of_the_shifts": "The blank only adds HfO₂ to HfO₂, which should shift nothing, yet its vacuum step lies 0.41 ± 0.05 V from that of the stack with no layer, for an unknown cause. So the zero of these shifts is unsure by about that much, and those from the blank were mostly more negative than the measured ones.", "threshold_shift_of_all_cells_V": {"mean": -1.234, "standard_error": 0.091, "cells": 128, "mean_from_the_stack_with_no_layer": -0.824}, "r2SCAN": {"vacuum_step_hafnia_less_silica_eV": 0.611, "slab_gap_eV": 3.609, "highest_filled_state_shares": {"Si": 0.0, "O": 0.95, "Hf": 0.05, "Mg": 0.0, "Sr": 0.0}, "lowest_empty_state_shares": {"Si": 0.29, "O": 0.68, "Hf": 0.0, "Mg": 0.01, "Sr": 0.02}, "threshold_shift_V": -2.064, "largest_force_left_eV_per_angstrom": 0.067, "dopants": {"Mg": {"effective_coordination_number": 4.49, "oxygen_bond_angstrom": 2.031, "share_of_its_oxygens_on_Si": 0.26, "share_of_its_oxygens_on_Hf": 0.74}, "Sr": {"effective_coordination_number": 5.51, "oxygen_bond_angstrom": 2.541, "share_of_its_oxygens_on_Si": 0.62, "share_of_its_oxygens_on_Hf": 0.38}}, "Si_O_Si_bridges": 42, "oxygens_on_one_Si": 12, "O_O_bonds": 0}, "structure_from_the_learned_potentials": {"cell_angstrom": [10.5, 10.5, 30.0], "elements": "Si O Si O O O O O O Si O O Si O O O Si O O O Si O O O Si O O O O O Si O Si Si Si Si Si Si O O O O O Si Si O O O Si O O Si O Si Si O O Si O Si O O O O Si O O O O O Si O O O O Hf O O O O Hf O O Hf O Hf Hf O O O O O Hf O Hf O Hf O Hf Hf Hf O Hf O Hf O Hf O Hf O O Hf O O Hf O Hf O O O O O O Hf Hf Hf Hf O O O O Hf O O O O O O O O O Hf O O O O Mg Sr O O Mg Mg Sr Mg O Sr O Mg Mg Sr Sr O O O O O O Sr", "tags": "110101100111101110000000111110101111000111001001001010011001101110010001122221121222121211112112111212122211222112112211121112211222222211112212111111111111111111111111", "positions_angstrom": [[8.381, 5.472, 11.524], [6.336, 1.472, 12.902], [9.562, 9.841, 6.746], [1.601, 7.914, 12.924], [8.583, 8.67, 6.138], [8.459, 3.013, 13.41], [0.85, 2.389, 12.2], [3.155, 3.699, 8.301], [9.185, 4.072, 6.041], [3.195, 5.157, 12.631], [2.484, 0.557, 10.222], [9.813, 8.692, 12.052], [7.3, 7.862, 10.062], [2.905, 9.26, 8.034], [3.806, 8.758, 10.376], [5.465, 3.188, 9.908], [2.549, 9.481, 9.643], [1.441, 1.63, 7.737], [7.373, 2.01, 6.221], [2.531, 6.176, 7.751], [7.741, 3.559, 6.672], [5.068, 5.57, 8.031], [2.299, 7.861, 5.811], [6.284, 1.317, 8.492], [2.007, 1.19, 11.775], [1.251, 3.12, 9.993], [7.586, 9.275, 10.879], [3.878, 6.638, 12.352], [6.184, 1.542, 18.761], [8.574, 0.166, 7.763], [5.897, 2.292, 17.308], [7.752, 3.458, 8.328], [4.552, 7.935, 11.616], [6.896, 2.584, 9.401], [5.288, 4.503, 10.857], [7.818, 1.9, 12.442], [7.122, 0.737, 7.236], [2.515, 6.272, 6.134], [0.587, 4.054, 7.757], [1.343, 10.367, 12.437], [4.483, 4.162, 12.22], [4.019, 5.359, 10.147], [2.121, 0.061, 5.833], [1.067, 1.28, 6.168], [8.43, 9.528, 12.312], [4.037, 5.784, 5.657], [10.129, 0.573, 5.834], [1.229, 8.776, 10.27], [3.575, 5.255, 8.585], [0.416, 9.106, 7.258], [9.696, 4.471, 11.156], [7.108, 8.424, 6.837], [8.524, 5.866, 13.06], [5.492, 5.781, 6.47], [1.964, 9.177, 6.708], [5.87, 7.438, 10.753], [4.684, 9.075, 12.74], [1.657, 3.068, 8.473], [7.347, 8.009, 8.397], [0.664, 3.798, 11.328], [8.397, 6.728, 10.458], [6.373, 9.893, 6.678], [3.07, 4.848, 14.189], [1.746, 4.876, 11.901], [0.904, 8.875, 11.881], [0.985, 2.749, 5.459], [1.237, 5.369, 5.585], [7.684, 2.168, 10.739], [6.233, 7.219, 6.204], [6.572, 4.59, 6.144], [0.334, 4.105, 6.156], [6.376, 1.375, 16.086], [0.907, 6.45, 16.027], [2.389, 8.188, 22.721], [0.626, 3.254, 24.536], [4.138, 7.074, 23.007], [5.884, 5.668, 22.522], [0.835, 9.628, 20.576], [4.103, 1.522, 20.921], [7.642, 0.447, 24.472], [5.783, 0.363, 20.425], [4.134, 3.258, 24.534], [0.633, 0.445, 24.478], [4.132, 1.823, 23.009], [0.447, 1.139, 16.112], [0.638, 7.071, 23.014], [9.251, 5.738, 20.437], [7.63, 3.257, 24.532], [4.859, 4.577, 19.198], [9.402, 6.674, 18.561], [0.551, 1.669, 20.86], [6.152, 5.072, 15.243], [9.381, 4.407, 24.109], [1.296, 3.704, 17.271], [5.819, 5.887, 20.319], [2.377, 0.411, 22.524], [9.516, 0.088, 20.332], [3.444, 0.305, 15.326], [7.881, 2.907, 19.362], [2.38, 4.406, 24.109], [2.613, 0.122, 20.357], [5.882, 2.939, 22.714], [10.49, 5.315, 17.338], [4.131, 5.698, 24.475], [0.628, 1.821, 23.007], [4.144, 8.506, 24.536], [7.845, 8.192, 18.667], [0.524, 6.722, 20.828], [5.883, 4.408, 24.103], [7.638, 8.507, 24.534], [5.889, 8.191, 22.712], [1.996, 0.069, 16.642], [7.516, 4.487, 20.47], [9.381, 5.667, 22.528], [2.491, 7.43, 16.749], [7.672, 1.622, 20.9], [9.391, 9.659, 24.105], [9.392, 8.189, 22.72], [1.87, 6.191, 18.451], [2.126, 1.13, 18.611], [9.625, 9.303, 18.726], [0.643, 8.504, 24.541], [6.991, 3.524, 17.606], [3.23, 4.353, 18.052], [0.826, 2.629, 19.116], [7.634, 1.823, 23.003], [5.891, 9.656, 24.104], [7.724, 7.015, 20.824], [1.445, 8.951, 15.584], [5.886, 0.414, 22.522], [7.629, 5.699, 24.481], [7.638, 7.074, 23.008], [4.135, 0.447, 24.477], [2.379, 2.935, 22.724], [9.387, 0.414, 22.517], [2.374, 5.663, 22.526], [3.911, 7.854, 15.316], [6.449, 6.678, 18.548], [4.122, 6.731, 20.893], [4.303, 9.639, 20.024], [0.632, 5.696, 24.486], [2.39, 9.656, 24.109], [9.383, 1.551, 18.828], [9.38, 2.941, 22.715], [6.845, 4.866, 11.191], [3.372, 1.619, 12.424], [2.336, 5.816, 20.536], [4.641, 2.496, 14.382], [3.943, 5.807, 16.893], [7.874, 9.016, 13.71], [0.713, 8.117, 19.263], [2.859, 9.07, 14.108], [10.0, 7.473, 14.326], [7.879, 4.619, 14.497], [2.155, 3.926, 19.79], [8.75, 0.388, 16.703], [4.41, 2.916, 17.064], [6.0, 5.287, 17.212], [4.49, 6.004, 14.988], [0.382, 3.058, 14.741], [5.846, 9.52, 15.078], [9.748, 4.108, 19.174], [2.182, 8.947, 18.058], [9.366, 4.691, 15.857], [7.47, 9.68, 20.047], [8.813, 0.599, 12.382], [7.416, 8.93, 16.949], [5.113, 0.541, 11.125]]}, "structure_after_r2SCAN": {"cell_angstrom": [10.5, 10.5, 30.0], "elements": "Si O Si O O O O O O Si O O Si O O O Si O O O Si O O O Si O O O O O Si O Si Si Si Si Si Si O O O O O Si Si O O O Si O O Si O Si Si O O Si O Si O O O O Si O O O O O Si O O O O Hf O O O O Hf O O Hf O Hf Hf O O O O O Hf O Hf O Hf O Hf Hf Hf O Hf O Hf O Hf O Hf O O Hf O O Hf O Hf O O O O O O Hf Hf Hf Hf O O O O Hf O O O O O O O O O Hf O O O O Mg Sr O O Mg Mg Sr Mg O Sr O Mg Mg Sr Sr O O O O O O Sr", "tags": "110101100111101110000000111110101111000111001001001010011001101110010001122221121222121211112112111212122211222112112211121112211222222211112212111111111111111111111111", "positions_angstrom": [[8.325, 5.416, 11.491], [6.259, 1.452, 12.742], [9.562, 9.841, 6.746], [1.521, 7.797, 12.738], [8.583, 8.67, 6.138], [8.41, 2.961, 13.298], [0.757, 2.318, 12.145], [3.155, 3.699, 8.301], [9.185, 4.072, 6.041], [3.108, 5.041, 12.564], [2.414, 0.469, 10.178], [9.694, 8.619, 11.997], [7.236, 7.816, 10.05], [2.905, 9.26, 8.034], [3.642, 8.58, 10.345], [5.437, 3.168, 9.858], [2.452, 9.401, 9.622], [1.441, 1.63, 7.737], [7.373, 2.01, 6.221], [2.531, 6.176, 7.751], [7.741, 3.559, 6.672], [5.068, 5.57, 8.031], [2.299, 7.861, 5.811], [6.284, 1.317, 8.492], [1.899, 1.106, 11.721], [1.199, 3.042, 9.966], [7.489, 9.236, 10.844], [3.85, 6.515, 12.357], [6.016, 1.297, 18.539], [8.574, 0.166, 7.763], [5.739, 2.049, 17.102], [7.752, 3.458, 8.328], [4.457, 7.826, 11.576], [6.881, 2.583, 9.386], [5.241, 4.448, 10.842], [7.762, 1.85, 12.353], [7.122, 0.737, 7.236], [2.515, 6.272, 6.134], [0.587, 4.054, 7.757], [1.206, 10.282, 12.339], [4.391, 4.043, 12.147], [4.001, 5.35, 10.136], [2.121, 0.061, 5.833], [1.067, 1.28, 6.168], [8.334, 9.484, 12.276], [4.037, 5.784, 5.657], [10.129, 0.573, 5.834], [1.073, 8.742, 10.15], [3.575, 5.255, 8.585], [0.416, 9.106, 7.258], [9.634, 4.424, 11.089], [7.108, 8.424, 6.837], [8.466, 5.808, 13.017], [5.492, 5.781, 6.47], [1.964, 9.177, 6.708], [5.79, 7.387, 10.695], [4.577, 8.995, 12.66], [1.657, 3.068, 8.473], [7.347, 8.009, 8.397], [0.586, 3.731, 11.285], [8.322, 6.668, 10.419], [6.373, 9.893, 6.678], [2.94, 4.671, 14.095], [1.684, 4.821, 11.784], [0.775, 8.793, 11.773], [0.985, 2.749, 5.459], [1.237, 5.369, 5.585], [7.715, 2.16, 10.674], [6.233, 7.219, 6.204], [6.572, 4.59, 6.144], [0.334, 4.105, 6.156], [6.207, 1.132, 15.879], [0.78, 6.195, 15.817], [2.224, 7.923, 22.473], [0.461, 2.99, 24.288], [3.973, 6.809, 22.76], [5.719, 5.403, 22.274], [0.656, 9.387, 20.352], [3.935, 1.261, 20.665], [7.478, 0.183, 24.225], [5.607, 0.103, 20.192], [3.969, 2.994, 24.286], [0.468, 0.18, 24.231], [3.967, 1.558, 22.761], [0.263, 0.888, 15.889], [0.473, 6.806, 22.766], [9.08, 5.487, 20.213], [7.465, 2.992, 24.284], [4.729, 4.312, 18.956], [9.249, 6.447, 18.344], [0.392, 1.422, 20.612], [6.007, 4.894, 15.064], [9.216, 4.142, 23.861], [1.156, 3.456, 17.047], [5.66, 5.63, 20.092], [2.212, 0.146, 22.276], [9.346, -0.141, 20.097], [3.261, 0.111, 15.167], [7.728, 2.661, 19.126], [2.215, 4.141, 23.861], [2.445, -0.136, 20.123], [5.717, 2.674, 22.466], [10.366, 5.1, 17.181], [3.966, 5.433, 24.227], [0.463, 1.556, 22.759], [3.98, 8.241, 24.288], [7.688, 7.942, 18.463], [0.355, 6.472, 20.589], [5.718, 4.143, 23.855], [7.473, 8.242, 24.286], [5.724, 7.926, 22.464], [1.81, -0.155, 16.462], [7.357, 4.239, 20.222], [9.216, 5.402, 22.28], [2.34, 7.201, 16.582], [7.524, 1.369, 20.649], [9.226, 9.394, 23.857], [9.227, 7.924, 22.472], [1.702, 5.952, 18.244], [1.961, 0.887, 18.375], [9.46, 9.073, 18.487], [0.478, 8.239, 24.293], [6.841, 3.269, 17.368], [3.084, 4.11, 17.846], [0.667, 2.384, 18.883], [7.469, 1.558, 22.755], [5.726, 9.391, 23.856], [7.56, 6.768, 20.584], [1.274, 8.717, 15.406], [5.721, 0.149, 22.274], [7.464, 5.435, 24.233], [7.473, 6.809, 22.76], [3.97, 0.183, 24.229], [2.214, 2.67, 22.476], [9.222, 0.149, 22.27], [2.21, 5.398, 22.278], [3.77, 7.678, 15.174], [6.292, 6.438, 18.327], [3.957, 6.467, 20.637], [4.136, 9.392, 19.753], [0.467, 5.431, 24.238], [2.225, 9.392, 23.861], [9.23, 1.319, 18.58], [9.215, 2.676, 22.468], [6.785, 4.816, 11.186], [3.271, 1.524, 12.347], [2.165, 5.568, 20.307], [4.515, 2.372, 14.27], [3.796, 5.595, 16.725], [7.755, 8.983, 13.66], [0.53, 7.882, 19.062], [2.73, 8.906, 13.98], [9.889, 7.412, 14.288], [7.766, 4.504, 14.401], [2.002, 3.676, 19.562], [8.571, 0.136, 16.479], [4.257, 2.684, 16.842], [5.842, 5.03, 17.034], [4.37, 5.851, 14.85], [0.25, 2.888, 14.663], [5.659, 9.318, 15.013], [9.61, 3.871, 18.967], [2.012, 8.714, 17.873], [9.202, 4.478, 15.753], [7.303, 9.435, 19.817], [8.746, 0.543, 12.319], [7.269, 8.655, 16.735], [5.018, 0.451, 11.064]]}, "run_times": ["melt and quench of 2 cells with the learned potential PET-MAD, 64 runs (168 atoms): 3,238 to 5,884 s each on 4 vCPUs (AMD EPYC, Intel Xeon).", "r²SCAN relaxation, 128 runs (168 atoms): 125 to 979 s each on 16 vCPUs (AMD EPYC, Intel Xeon).", "HSE06 single point, 4 runs (168 atoms): 448 to 914 s each on 16 vCPUs (AMD EPYC, Intel Xeon)."]}